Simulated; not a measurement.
{"formula": "RbCoOSe", "space_group": "P2_1", "property": "relaxed structure and formation energy", "method": {"name": "r²SCAN+rVV10", "program": "dft", "known_error": "On compounds with a large volume per atom in our tests, it missed measured formation enthalpies by 0.06 eV per atom and volumes by 1.7% on average. Its competing phases and elements may have used any of our builds. Put on one zero, their energies agreed within 0.13 meV per atom in nine of ten, but about one magnetic run in fifty ended in another state."}, "notes": ["DFT took every step of the relaxation. No distortion of lower symmetry was looked for, except any that an order of spins or orbitals brings, so the crystal may be unstable against one.", "The hull is built from a list of measured and predicted phases of these elements, in the same method. Most of those were relaxed by a learned potential and then loosely by DFT, which in a few left the potential's cell as it was.", "In our tests the cohesive energies of 22 transition metals missed by 0.4 eV per atom on average, and a compound carries its elements' errors in proportion.", "A label such as Rb1 counts that element's sites, in the structure's order.", "Our list of phases has no other structure of this formula, so none was compared.", "Without a U, the gap in r²SCAN+rVV10 of a compound with moments on an open d shell can be several times too narrow.", "r²SCAN+rVV10 can choose the wrong magnetic order, or give one to a crystal that really has none."], "values": {"formation_energy_eV_per_atom": -0.995, "energy_above_hull_meV_per_atom": 209, "cohesive_energy_eV_per_atom": 3.84, "band_gap_eV": 0.57, "gap_is_direct": false, "least_direct_gap_eV": 0.92, "density_g_per_cm3": 4.16, "volume_Å3_per_atom": 23.88, "magnetic_order": "antiferromagnetic", "kind_of_order_is_decided_in_this_method": true, "net_moment_μB_per_formula_unit": 0.0, "dimensions_of_bonding": 3, "is_polar": true, "nearest_neighbours_Å": {"Co–O": 1.91, "Co–Se": 2.43, "Se–Se": 2.53, "Rb–O": 2.76, "Rb–Se": 3.38}, "neighbours": {"Rb1": "7 Se at 3.38 to 4.13 Å and 2 Rb at 3.42 and 3.97 Å", "Rb2": "2 O at 2.76 and 2.78 Å (57° apart), 1 Rb at 3.42 Å, 4 Co at 3.43 to 3.54 Å and 4 Se at 3.46 to 3.53 Å [2 more Se at 4.02 to 4.06 Å]", "Co1": "4 O at 1.96 to 2.11 Å, 1 Se at 2.43 Å and 1 Co at 2.57 Å", "Co2": "4 O at 1.91 to 2.01 Å, 4 Co (1 at 2.57, 2 at 2.68 and 1 at 2.87 Å) and 1 Se at 2.86 Å", "O1 and O2": "4 Co at 1.91 to 2.11 Å and 1 Rb at 2.76 to 2.78 Å", "Se1": "2 Co at 2.43 and 2.86 Å, 1 Se at 2.53 Å and 4 Rb at 3.48 to 3.77 Å", "Se2": "1 Se at 2.53 Å and 7 Rb (5 at 3.38 to 3.50 and 2 at 4.12 to 4.13 Å)"}, "lowest_mixture_of_other_formulas": [{"formula": "Co3O4", "space_group": "Fd-3m", "share_of_atoms": 0.438, "formation_energy_eV_per_atom": -1.409, "structure_is_from": "the Materials Project"}, {"formula": "Rb2CoSe2", "space_group": "Ibam", "share_of_atoms": 0.312, "formation_energy_eV_per_atom": -0.984, "structure_is_from": "the Materials Project"}, {"formula": "Rb2Se2", "space_group": "Pbam", "share_of_atoms": 0.25, "formation_energy_eV_per_atom": -1.117, "structure_is_by_analogy": true}], "energy_above_that_mixture_meV_per_atom": 209, "lower_form_from_a_second_start": {"space_group": "P2_1", "cell": {"a": 5.01, "b": 4.987, "c": 14.498, "beta": 96.82}, "sites": [["Rb", "2a", 0.2307, 0, 0.0978], ["Rb", "2a", 0.3427, 0.5053, 0.7075], ["Co", "2a", -0.0275, 0.4793, 0.4258], ["Co", "2a", 0.5117, -0.114, 0.5001], ["O", "2a", 0.2189, 0.6538, 0.5182], ["O", "2a", 0.3859, 0.1289, 0.5769], ["Se", "2a", 0.1304, 0.4971, 0.275], ["Se", "2a", 0.2113, 0.0002, 0.8616]]}}, "structure": {"cell": {"a": 5.335, "b": 5.309, "c": 13.708, "beta": 100.19}, "sites": [["Rb", "2a", 0.2262, 0, 0.1068], ["Rb", "2a", 0.2588, 0.5022, 0.7045], ["Co", "2a", 0.001, 0.5075, 0.4484], ["Co", "2a", 0.5103, 0.0012, 0.5134], ["O", "2a", 0.2463, 0.7552, 0.5259], ["O", "2a", 0.2643, 0.2538, 0.528], ["Se", "2a", 0.1698, 0.4957, 0.2954], ["Se", "2a", 0.1732, 0.0013, 0.8576]], "relaxed_in": "r²SCAN+rVV10", "before_relaxation": {"source": "a calculated one from the Open Quantum Materials Database", "space_group": "P2_1", "cell": {"a": 5.517, "b": 5.426, "c": 13.562, "beta": 97.94}, "sites": [["Rb", "2a", 0.2179, 0, 0.1092], ["Rb", "2a", 0.2458, 0.507, 0.7062], ["Co", "2a", 0.0005, 0.5122, 0.4499], ["Co", "2a", 0.4964, 0.0112, 0.5026], ["O", "2a", 0.2549, 0.7591, 0.5249], ["O", "2a", 0.2565, 0.2629, 0.5264], ["Se", "2a", 0.1559, 0.5008, 0.2806], ["Se", "2a", 0.1719, 0.0029, 0.8613]]}}, "notes_on_the_results": {"notes": ["Through its 4 O and 1 Se, each Co shares a face with 1 Co, edges with 3 Co, and corners with 4 Co (Co–O–Co 143 to 175°). That count leaves out Rb.", "Started from a learned potential's guess instead, DFT relaxes the crystal into another form, with space group P2_1 and 22.48 Å³ per atom, which is 24 meV per atom lower, and which the energy above the hull doesn't count. That form is antiferromagnetic, with moments of up to 2.26 μB within atomic spheres.", "Neighbours in that form: Rb1 has 4 Rb (1 at 3.33, 2 at 4.25 and 1 at 4.26 Å) and 7 Se at 3.41 to 3.74 Å. Rb2 has 2 O at 2.69 and 2.84 Å (62° apart), 3 Co (1 at 3.24, 1 at 3.33 and 1 at 3.52 Å), 1 Rb at 3.33 Å and 6 Se at 3.44 to 3.65 Å [1 more O at 3.66 Å]. Co1 has 3 O (1 at 1.92, 1 at 1.94 and 1 at 2.10 Å), 1 Se at 2.41 Å and 1 Co at 2.72 Å [CoO₃Se, with angles of 81, 111, 112 and 126°]. Co2 has 4 O (2 at 1.81, 1 at 1.91 and 1 at 1.94 Å) and 3 Co (2 at 2.50 and 1 at 2.72 Å) [CoO₄ square, angles 86 to 99°]. O1 has 4 Co at 1.91 to 2.10 Å and 1 Rb at 2.84 Å. O2 has 3 Co (2 at 1.81 and 1 at 1.94 Å) and 1 Rb at 2.69 Å. Se1 has 1 Co at 2.41 Å, 1 Se at 2.46 Å (Co–Se–Se 117°) and 6 Rb at 3.44 to 3.67 Å. Se2 has 1 Se at 2.46 Å and 7 Rb at 3.41 to 3.74 Å.", "The other values and the later notes are of the crystal, and not of that form.", "The formation energy is relative to bcc Rb, ferromagnetic fcc Co (lower in r²SCAN+rVV10 than its usual form), O₂ molecules and trigonal Se.", "The band gap is indirect, from the zone-boundary point k = (0, 0.5, 0.5) to a point near k = (0.22, 0, −0.53). The least direct gap lies at the zone-boundary point k = (0, 0.5, 0.5). Here k is in the reciprocal axes of the conventional cell."]}, "run_times": {"relaxation_and_ground_state": ["The learned potential PET-OMat, first guess at the structure, which DFT may not use (16 atoms): 16 s on 4 vCPUs (AMD EPYC).", "r²SCAN+rVV10 single point, 58 runs: from 15 s (16 atoms, 120 k-points, light settings) to 6.9 min (32 atoms, 64 k-points, spin-polarised, light settings) on 16 vCPUs, summing to 84 min.", "r²SCAN+rVV10 single point, 2 runs (16 atoms): 26 s (60 k-points, light settings) and 67 s (24 k-points, spin-polarised) on 4 vCPUs (Intel Xeon).", "r²SCAN+rVV10 relaxation, 13 runs (spin-polarised): from 40 s (16 atoms, 48 k-points, 2 steps) to 5.2 min (16 atoms, 50 k-points, 25 steps) on 16 vCPUs, summing to 26 min.", "r²SCAN+rVV10 single point with band energies, 3 runs (16 atoms, 112 k-points, spin-polarised): from 94 s (bands at 38 k-points) to 2.5 min (bands at 179 k-points) on 16 vCPUs (Intel Xeon), summing to 6.2 min.", "Together these used 31 vCPU-hours."]}}